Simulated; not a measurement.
{"formula": "Hf3Ni2Ge3", "space_group": "Cmcm", "property": "plasma frequency and Fermi velocity", "method": {"name": "r²SCAN", "program": "The DFT code and BoltzTraP2 26.3.1", "known_error": "In our tests on 28 metals, its plasma frequencies missed the measured ones by 13% in the median and were mostly too high, most of all in the magnets Fe and FeSn, at 1.7 and 2.6 times the measured."}, "notes": ["BoltzTraP2 interpolated the bands from 380 irreducible k-points. The sums over the Fermi surface are at 300 K, without spin–orbit coupling. The plasma frequency is Drude's, unscreened. All electrons are taken to have one mean free path λ, which isn't calculated. Correlations that make electrons heavier are left out."], "structure": {"cell": {"a": 3.899, "b": 9.896, "c": 13.168}, "sites": [["Hf", "4c", 0, 0.1366, 0.25], ["Hf", "8f", 0, 0.427, 0.1171], ["Ni", "8f", 0, 0.2811, 0.5953], ["Ge", "4c", 0, 0.8468, 0.25], ["Ge", "8f", 0, 0.1174, 0.041]], "relaxed_in": "r²SCAN", "starting_structure": "a calculated one from the Open Quantum Materials Database"}, "values": {"plasma_frequency_eV": 3.19, "rms_fermi_velocity_1e5_m_per_s": 3.77, "resistivity_times_mean_free_path_1e-16_ohm_m2": 19.5, "lowest_plasma_frequency_eV": 2.86, "highest_plasma_frequency_eV": 3.43, "resistivity_times_mean_free_path_along_best_axis_1e-16_ohm_m2": 16.6, "resistivity_times_mean_free_path_along_worst_axis_1e-16_ohm_m2": 23.5}, "ground_state": {"method": "r²SCAN", "program": "dft", "energy_above_hull_meV_per_atom": 36, "magnetic_order": "none"}, "notes_on_the_results": {"notes": ["The plasma frequency is 3.43 eV along b, 3.24 along c and 2.86 along a, with a root mean square of 3.19. On their own k-mesh, these sums have 0.43 states per eV and atom at the Fermi level.", "The resistivity times λ is 16.6 × 10⁻¹⁶ Ω m² along b, 19.5 along c and 23.5 along a, with a harmonic mean of 19.5."]}, "run_times": {"this_property": ["r²SCAN single point with band energies, 5 runs (16 atoms, 160 k-points): from 10 s (bands at 60 k-points) to 55 s (bands at 320 k-points) on 16 vCPUs, summing to 2.5 min.", "BoltzTraP2, band interpolation and Boltzmann transport, 3 runs (16 atoms, 9 bands): from 4 s (60 irreducible k-points) to 6 s (380 irreducible k-points) on 4 vCPUs (AMD EPYC), summing to 15 s.", "Together these used 40 vCPU-minutes."]}}